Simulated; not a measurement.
{"formula": "GeS", "space_group": "Pnma", "property": "relaxed structure and ground state", "method": {"name": "r²SCAN-L", "program": "VASP 6.6.1", "in_general": "The crystal is relaxed with density functional theory in VASP, a plane-wave PAW code, using r²SCAN-L, a meta-GGA functional that takes the density's Laplacian in place of the orbitals' kinetic energy, with spin. DFT starts from a learned potential's guess (PET-MAD or PET-OMat) where that lies near the starting structure, and from the starting structure too where the guess goes far. A few collinear magnetic orders are tried wherever a moment survives, and the relaxation keeps the starting symmetry unless such an order lowers it. All this is at 0 K, for perfectly ordered crystals, without zero-point energy, spin–orbit coupling, a Hubbard U or long-range dispersion forces. VASP gives the energies, forces and stresses, and our own optimiser moves the atoms and the cell, with the stress corrected for the finite cutoff. With moments it converges badly in VASP at these settings. In our tests on 16 small magnets a tenth of its runs failed, and only four crystals had a result after four or more hours on 16 CPUs. Four elements that it doesn't take here converged in it to energies that seem too low by over 0.1 eV per atom, and a compound could do the same.", "caveats": ["In our tests this functional took one or more elements, which it isn't run on, to energies that seem too low by over 0.1 eV per atom. A compound could do the same."]}, "structure": {"cell": {"a": 10.92, "b": 3.592, "c": 4.564}, "sites": [["Ge", "4c", 0.1285, 0.25, 0.1387], ["S", "4c", 0.3438, 0.25, 0.9902]], "relaxed_in": "r²SCAN-L", "starting_structure": "a measured one from the Crystallography Open Database", "before_relaxation": {"space_group": "Pnma", "cell": {"a": 10.47, "b": 3.641, "c": 4.297}, "sites": [["Ge", "4c", 0.122, 0.25, 0.127], ["S", "4c", 0.3491, 0.25, 0.9989]]}}, "values": {"volume_Å3_per_atom": 22.38, "density_g_per_cm3": 3.88, "formation_energy_eV_per_atom": -0.282, "band_gap_eV": 1.33, "least_direct_gap_eV": 1.33, "magnetic_order": "none"}, "measured": ["Measured at an unlisted temperature: a = 10.470 Å, b = 3.641 Å and c = 4.297 Å (Bissert and Hesse, Acta Crystallographica B 34, 1322, 1978; COD 2107064). The relaxed volume is 9.3% larger. In the measured cell, the relaxed fractional coordinates put every atom within 0.09 Å of its measured place."], "notes_on_the_results": {"notes": ["Relaxed GeS: space group Pnma, 8 atoms in the primitive cell, 22.38 Å³ per atom, 3.88 g/cm³", "Neighbours: Ge has 3 S (2 at 2.43 and 1 at 2.45 Å) [GeS₃ trigonal pyramid]. S has 3 Ge (2 at 2.43 and 1 at 2.45 Å). The shortest Ge–Ge distance is 3.56 Å.", "The strongest bonds, judged by their lengths, form layers, and the shortest contact between those is Ge–S at 3.54 Å.", "Formation energy: −0.282 eV per atom, from Ge (space group Fd-3m) and orthorhombic S₈ (space group Fddd).", "Magnetism: no moments survive from a start with parallel spins.", "Band gap (r²SCAN-L): 1.33 eV, direct, at Γ."]}, "run_times": {"this_calculation": ["VASP, r²SCAN-L single point (8 atoms, 24 k-points, spin-polarised, light settings): 84 s on 4 vCPUs (AMD EPYC).", "The learned potential PET-OMat, finite-difference Hessian to precondition DFT's relaxation, 2 runs (8 atoms): 8 to 9 s each on 4 vCPUs (AMD EPYC).", "VASP, r²SCAN-L relaxation (8 atoms, 24 k-points, 10 steps): 12 min on 4 vCPUs (AMD EPYC).", "VASP, r²SCAN-L relaxation (8 atoms, 120 k-points, 6 steps): 4.8 min on 16 vCPUs (AMD EPYC).", "VASP, r²SCAN-L single point with band energies (8 atoms, 60 k-points, bands at 105 k-points): 6.3 min on 4 vCPUs (AMD EPYC).", "Together these used 2.6 vCPU-hours."]}}